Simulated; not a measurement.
{"formula": "Na2Co(CO3)(SO4)", "space_group": "P2_1", "property": "refractive index and optical absorption", "method": {"name": "r²SCAN+U by independent particles, moved to HSE06's gap, without excitons, local fields, phonons or spin–orbit coupling", "program": "dft", "known_error": "We have no test on magnets, and in our tests on 54 other crystals with direct gaps over 1.2 eV, it missed the refractive index measured below the gap by 3% on average."}, "notes": ["In a magnet one shift for all transitions is crude, and those within an ion's own shell, which colour many such crystals, are missing.", "The onsets share the error of HSE06's gap. In our tests on 44 magnetic insulators of 3d metals, HSE06 missed the measured gap, mostly an edge of absorption, by 0.7 eV on average, and was usually too wide.", "The remaining notes are on the crystal's structure and ground state.", "In our tests on oxides, the gap in r²SCAN with a U missed measured ones by 0.5 eV on average, and was about as often too wide as too narrow.", "r²SCAN+U can choose the wrong magnetic order, or give one to a crystal that really has none.", "With a U, an order of the d orbitals can distort a crystal far more than it really does."], "structure": {"cell": {"a": 5.179, "b": 6.661, "c": 8.915, "beta": 91.38}, "sites": [["Na", "2a", 0.2263, 0, 0.2878], ["Na", "2a", 0.2334, 0.5046, 0.2857], ["Co", "2a", 0.2237, 0.2465, 0.8566], ["C", "2a", 0.2808, 0.2522, 0.5824], ["S", "2a", 0.2795, 0.75, 0.9204], ["O", "2a", 0.0534, 0.245, 0.6402], ["O", "2a", 0.1674, 0.7512, 0.0724], ["O", "2a", 0.1934, 0.57, 0.8374], ["O", "2a", 0.1937, 0.9293, 0.8357], ["O", "2a", 0.3185, 0.2535, 0.4442], ["O", "2a", 0.4321, 0.2498, 0.0632], ["O", "2a", 0.4702, 0.2579, 0.6822]], "relaxed_in": "r²SCAN+U (U = 2.3 eV on Co)", "starting_structure": "a calculated one from the Materials Project"}, "values": {"refractive_index_at_long_wavelengths": 1.55, "electronic_permittivity": 2.42, "refractive_index_at_589_nm": 1.57, "refractive_index_at_589_nm_by_polarisation": {"along b": 1.52, "nearly perpendicular to the bc plane": 1.57, "at 7° from c": 1.62}, "birefringence_at_long_wavelengths": 0.094, "birefringence_at_589_nm": 0.1, "abbe_number": 61, "onset_of_direct_absorption_at_1_per_μm_eV": 5.12, "onset_above_band_gap_eV": 0.57, "onset_of_direct_absorption_at_10_per_μm_eV": 6.05, "direct_absorption_at_589_nm_per_μm": 0, "efficiency_of_an_ideal_solar_cell_0.5_μm_thick_by_direct_absorption_percent": 0.0}, "ground_state": {"method": "r²SCAN+U", "program": "dft", "energy_above_hull_meV_per_atom": 57, "magnetic_order": "antiferromagnetic"}, "notes_on_the_results": {"notes": ["Every transition is moved up by 1.41 eV, which makes the least direct gap 4.59 eV, as in HSE06. The band gap in HSE06 is 4.55 eV, and without phonons nothing is absorbed between the two.", "The transition across r²SCAN+U's least direct gap is forbidden or nearly so: its Kane energy 2|p|²/m is under 0.01 eV. No transition at that point up to 3.0 eV higher has a mean Kane energy of 1 eV.", "Direct absorption that is under 1 per μm, but can still matter in a thick piece, begins at the least direct gap of 4.59 eV.", "Some polarisation reaches 1 per μm at 5.10 eV, and each has done so by 5.94 eV. But they don't all reach it at once until 6.27 eV.", "Up to 12 eV, the mean ε₂, smoothed by 0.1 eV, has peaks of 0.77 at 6.3 eV and 3.0 at 9.5 eV.", "The remaining notes are on the crystal's structure and ground state.", "The crystal's relaxation began in space group P2_1/m with 24 atoms in the primitive cell, and didn't keep that symmetry."]}, "run_times": {"this_property": ["HSE06 single point with band energies (48 atoms, 12 k-points, bands at 6 k-points, spin-polarised): 3.1 min on 32 vCPUs (Intel Xeon).", "r²SCAN+U single point with independent-particle optics (48 atoms, 60 k-points, 30-point k-mesh for the optics, 329 bands, k·p interpolation between the k-points, spin-polarised): 5.4 min on 16 vCPUs (Intel Xeon).", "r²SCAN+U single point with independent-particle optics (48 atoms, 60 k-points, 1 k-point for the optics, 93 empty bands, spin-polarised): 9.7 min on 16 vCPUs (Intel Xeon).", "Together these used 5.7 vCPU-hours."]}}